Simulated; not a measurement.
{"formula": "NiPt6Sn", "space_group": "P4/mmm", "property": "plasma frequency and Fermi velocity", "method": {"name": "r²SCAN", "program": "The DFT code and BoltzTraP2 26.3.1", "known_error": "In our tests on 28 metals, its plasma frequencies missed the measured ones by 13% in the median and were mostly too high, most of all in the magnets Fe and FeSn, at 1.7 and 2.6 times the measured."}, "notes": ["BoltzTraP2 interpolated the bands from 2556 irreducible k-points. The sums over the Fermi surface are at 300 K, without spin–orbit coupling. The plasma frequency is Drude's, unscreened. All electrons are taken to have one mean free path λ, which isn't calculated. Correlations that make electrons heavier are left out.", "These are the figures of the magnetic order that is given, and can change much with that order.", "The remaining notes are on the crystal's structure and ground state.", "r²SCAN can give a metal moments that are too large, or that the real one lacks, and can choose the wrong order."], "caution": "The crystal's structure or ground state is in some doubt; see the notes after the results.", "structure": {"cell": {"a": 3.957, "c": 7.872}, "sites": [["Ni", "1a", 0, 0, 0], ["Pt", "1c", 0.5, 0.5, 0], ["Pt", "1d", 0.5, 0.5, 0.5], ["Pt", "4i", 0, 0.5, 0.2382], ["Sn", "1b", 0, 0, 0.5]], "relaxed_in": "r²SCAN", "starting_structure": "a calculated one from the Alexandria database"}, "values": {"plasma_frequency_eV": 3.7, "rms_fermi_velocity_1e5_m_per_s": 3.07, "resistivity_times_mean_free_path_1e-16_ohm_m2": 12.1, "lowest_plasma_frequency_eV": 3.32, "highest_plasma_frequency_eV": 3.88, "resistivity_times_mean_free_path_along_best_axis_1e-16_ohm_m2": 11.1, "resistivity_times_mean_free_path_along_worst_axis_1e-16_ohm_m2": 15.0}, "ground_state": {"method": "r²SCAN", "program": "dft", "energy_above_hull_meV_per_atom": 44, "magnetic_order": "antiferromagnetic"}, "notes_on_the_results": {"notes": ["The plasma frequency is 3.88 eV in the ab plane and 3.32 along c, with a root mean square of 3.70. On their own k-mesh, these sums have 0.86 states per eV and atom at the Fermi level.", "The resistivity times λ is 11.1 × 10⁻¹⁶ Ω m² in the ab plane and 15.0 along c, with a harmonic mean of 12.1.", "The remaining notes are on the crystal's structure and ground state.", "In its magnetic order, a distortion strains the crystal by up to 0.9% and shifts atoms by up to 0.04 Å, which is averaged out in the structure that is given."]}, "run_times": {"this_property": ["r²SCAN single point with band energies, 19 runs (16 atoms, 400 k-points, spin-polarised): from 45 s (bands at 63 k-points) to 2.5 min (bands at 320 k-points) on 16 vCPUs, summing to 28 min.", "BoltzTraP2, band interpolation and Boltzmann transport, 5 runs (16 atoms, 22 bands): from 7 s (63 irreducible k-points) to 65 s (2,556 irreducible k-points) on 4 vCPUs (AMD EPYC), summing to 1.7 min.", "Together these used 7.6 vCPU-hours."]}}